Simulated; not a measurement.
{"formula": "K4MnBr6", "space_group": "R-3c", "property": "Bader charges", "method": {"name": "r²SCAN+U+rVV10 (U = 1.7 eV on Mn), with Bader's analysis of the density", "program": "our DFT code", "known_error": "In our tests on over 100 crystals, our DFT code's and VASP's mean charges of an element differed by 0.01 e in the median, and by about 0.3 e at most, in perchlorates, where our DFT code's match a calculation with all the electrons."}, "notes": ["A Bader charge is not an oxidation state: in a salt it's usually smaller, and in an alloy it also counts how the atoms share the space.", "Our own script averages the atoms' charges, and gives any maximum of the density on a bond between two like atoms of a non-metal or metalloid to those atoms.", "The remaining notes are on the crystal's structure and ground state.", "In our tests on five chlorides and bromides, the gap in r²SCAN with a U was up to 1.5 eV too narrow.", "r²SCAN+U+rVV10 can choose the wrong magnetic order, or give one to a crystal that really has none."], "caution": "The crystal's structure or ground state is in some doubt; see the notes after the results.", "structure": {"cell": {"a": 12.509, "c": 15.452}, "sites": [["K", "6a", 0, 0, 0.25], ["K", "18e", 0.3793, 0, 0.25], ["Mn", "6b", 0, 0, 0], ["Br", "36f", 0.0327, 0.1916, 0.3985]], "relaxed_in": "r²SCAN+U+rVV10 (U = 1.7 eV on Mn)", "starting_structure": "a calculated one from the Materials Project"}, "values": {"mean_charges_e": {"K": 0.85, "Mn": 1.35, "Br": -0.79}, "mean_basin_volumes_Å3": {"K": 21.6, "Mn": 12.4, "Br": 40.4}}, "ground_state": {"method": "r²SCAN+U+rVV10", "program": "our DFT code", "energy_above_hull_meV_per_atom": 0, "magnetic_order": "antiferromagnetic", "kind_of_order_is_decided_in_this_method": false}, "notes_on_the_results": {"notes": ["The basins leave out 2% of the cell, where the density is under 0.001 electrons per bohr³.", "The remaining notes are on the crystal's structure and ground state.", "The magnetic order is undecided, since the lowest states are too close to rank with confidence. The spins lie 7.7 Å or more apart and hardly couple, so they would be paramagnetic at all but the lowest temperatures.", "The gap depends on the order: in r²SCAN+U+rVV10 and on the same k-points, another state, with a net moment of 5.0 μB per formula unit, has a gap that is 0.19 eV narrower."]}, "run_times": {"this_property": ["Our DFT code, r²SCAN+U+rVV10 single point with Bader charges (22 atoms, 54 k-points, spin-polarised): 45 s on 16 vCPUs (AMD EPYC)."]}}